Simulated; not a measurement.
{"formula": "NaPTeO5", "space_group": "P-1", "property": "effective masses", "method": {"name": "r²SCAN without spin–orbit coupling or phonons, as the bare bands' conductivity masses, averaged over each edge's carriers at 300 K", "program": "The DFT code and BoltzTraP2 26.3.1", "known_error": "In our tests against HSE06 with spin–orbit coupling, r²SCAN's mean masses were 8% off for the electrons of 12 semiconductors and 13% off for the holes of nine, which were mostly too light."}, "notes": ["A carrier's mass is the harmonic mean over directions.", "The distance to the next band is the least at one k-point, among the states within 0.1 eV of the edge.", "Spin–orbit coupling on its heavy atoms can change the masses markedly.", "Coordinates of k are in the reciprocal axes of the conventional cell.", "The remaining notes are on the crystal's structure and ground state.", "The gap in r²SCAN is typically 20 to 30% too narrow, by our tests."], "structure": {"cell": {"a": 5.637, "b": 6.529, "c": 6.834, "alpha": 103.14, "beta": 106.66, "gamma": 109.38}, "sites": [["Na", "2i", 0.1738, 0.3567, 0.1219], ["P", "2i", 0.1777, 0.3633, 0.6748], ["Te", "2i", 0.3804, 0.9443, 0.7448], ["O", "2i", 0.0396, 0.6419, 0.2397], ["O", "2i", 0.0508, 0.2121, 0.4253], ["O", "2i", 0.2612, 0.9326, 0.9795], ["O", "2i", 0.3739, 0.6099, 0.7012], ["O", "2i", 0.3769, 0.2755, 0.8015]], "relaxed_in": "r²SCAN", "starting_structure": "a calculated one from the Open Quantum Materials Database"}, "values": {"electron_mass_mₑ": 1.5, "electron_masses_by_direction_mₑ": {"at 17° from [110]": 1.1, "at 13° from [101]": 1.5, "at 4° from [011]": 2.9}, "electron_density_of_states_mass_mₑ": 2.4, "effective_density_of_conduction_states_at_300_K_per_cm3": 9.2e+19, "conduction_bottom_at": "near k = (0.42, −0.32, 0.22)", "distance_to_the_next_conduction_band_eV": 0.7, "hole_mass_mₑ": 1.9, "hole_masses_by_direction_mₑ": {"at 2° from b": 0.93, "at 22° from the normal to the bc plane": 3.3, "at 8° from [10−1]": 5.7}, "hole_density_of_states_mass_mₑ": 3.9, "effective_density_of_valence_states_at_300_K_per_cm3": 1.9e+20, "valence_top_at": "zone-boundary point k = (−0.5, 0.5, 0.5)", "distance_to_the_next_valence_band_eV": 0.23}, "ground_state": {"method": "r²SCAN", "program": "dft", "energy_above_hull_meV_per_atom": 0, "magnetic_order": "none"}, "run_times": {"this_property": ["r²SCAN single point with band energies, 5 runs (16 atoms, 48 k-points): from 10 s (bands at 148 k-points) to 14 s (bands at 294 k-points) on 16 vCPUs (AMD EPYC), summing to 58 s.", "r²SCAN single point with band energies (16 atoms, 48 k-points, bands at 1 k-point): 11 s on 4 vCPUs (AMD EPYC).", "BoltzTraP2, band interpolation and Boltzmann transport (16 atoms, 3 bands, 663 irreducible k-points): 12 s on 4 vCPUs (AMD EPYC).", "Together these used 17 vCPU-minutes."]}}